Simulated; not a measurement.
{"formula": "Mn2AtBr3", "space_group": "P-3m1", "property": "refractive index and optical absorption", "method": {"name": "r²SCAN+U+rVV10 by independent particles, moved to HSE06's gap, without excitons, local fields, phonons or spin–orbit coupling", "program": "dft", "known_error": "We have no test on magnets, and in our tests on 54 other crystals with direct gaps over 1.2 eV, it missed the refractive index measured below the gap by 3% on average."}, "notes": ["In a magnet one shift for all transitions is crude, and those within an ion's own shell, which colour many such crystals, are missing. Local fields would lower the index and the absorption most for light polarised perpendicular to its layers. In our tests on four layered semiconductors, that index less the one within the layers was 0.2 to 0.6 too high, so a large birefringence may be half the real one, and a small one many times too small or of the wrong sign. If p, d or f levels of At form a band edge, spin–orbit coupling mixes them, which can brighten a weak or forbidden transition, though not one that parity forbids, and can shrink the spread between polarisations.", "The onsets share the error of HSE06's gap. In our tests on 44 magnetic insulators of 3d metals, HSE06 missed the measured gap, mostly an edge of absorption, by 0.7 eV on average, and was usually too wide.", "The remaining notes are on the crystal's structure and ground state.", "Nearly all the compounds of At from which the hull is built are copies of like elements' compounds, so a missing competing phase is likelier than usual.", "Spin–orbit coupling, left out unless a result names it, is strong in At. In our r²SCAN tests it raised four astatides' formation energies by 0.2 eV per At atom, lowered KAtF₄'s by as much, and narrowed the astatides' gaps by up to 0.9 eV.", "In our tests on five chlorides and bromides, the gap in r²SCAN with a U was up to 1.5 eV too narrow.", "With spin–orbit coupling a gap in r²SCAN+U+rVV10 is usually too narrow, so it needn't be nearer the real one than the gap without.", "r²SCAN+U+rVV10 can choose the wrong magnetic order, or give one to a crystal that really has none."], "caution": "Some of these results are doubtful; see the notes after them.", "values": {"refractive_index_at_long_wavelengths": 2.06, "electronic_permittivity": 4.23, "refractive_index_at_589_nm": 2.12, "refractive_index_at_589_nm_by_polarisation": {"across c": 2.14, "along c": 2.1}, "birefringence_at_long_wavelengths": 0.033, "birefringence_at_589_nm": 0.038, "abbe_number": 22, "onset_of_direct_absorption_at_1_per_μm_eV": 4.09, "onset_above_band_gap_eV": 0.78, "onset_of_direct_absorption_at_10_per_μm_eV": 4.53, "direct_absorption_at_589_nm_per_μm": 0, "efficiency_of_an_ideal_solar_cell_0.5_μm_thick_by_direct_absorption_percent": 0.1}, "structure": {"cell": {"a": 7.909, "c": 6.603}, "sites": [["Mn", "1a", 0, 0, 0], ["Mn", "3e", 0.5, 0, 0], ["At", "2d", "1/3", "2/3", 0.2845], ["Br", "6i", 0.1664, 0.8336, 0.7766]], "relaxed_in": "r²SCAN+U+rVV10 (U = 1.7 eV on Mn)", "starting_structure": "a guess, made by putting other elements into another crystal's structure, with its cell estimated from like compounds, by learned potentials and a fit to DFT's volumes"}, "ground_state": {"method": "r²SCAN+U+rVV10", "program": "dft", "energy_above_hull_meV_per_atom": 0, "magnetic_order": "antiferromagnetic"}, "notes_on_the_results": {"notes": ["Every transition is moved up by 0.49 eV, which makes the least direct gap 3.31 eV, as in HSE06. That is also its band gap.", "The transition across r²SCAN+U+rVV10's least direct gap is forbidden or nearly so: its Kane energy 2|p|²/m is under 0.01 eV. The first transition at that point whose mean Kane energy is 1 eV or more lies 1.29 eV higher.", "Direct absorption that is under 1 per μm, but can still matter in a thick piece, begins at the least direct gap of 3.31 eV.", "Some polarisation reaches 1 per μm at 4.08 eV, and at 4.20 eV all of them do, a spread of 0.12 eV. By axis, it is first reached at 4.08 eV across c and 4.20 eV along c.", "Up to 10 eV, the mean ε₂, smoothed by 0.1 eV, has a peak of 6.4 at 7.0 eV.", "Spin–orbit coupling, which is left out, narrows the band gap by an estimated 0.58 eV, and may move the onsets by as much. The Abbe number would be lower, with the edge so near to blue light. A solar cell's efficiency could be far from this one.", "The remaining notes are on the crystal's structure and ground state.", "The ground state's band edges weren't searched for again with spin–orbit coupling, so its gap with that may be too wide."]}, "run_times": {"this_property": ["HSE06 single point with band energies (24 atoms, 18 k-points, bands at 2 k-points, spin-polarised): 2.2 min on 32 vCPUs (Intel Xeon).", "PBEsol+U single point (24 atoms, 9 k-points, spin-polarised): 26 s on 4 vCPUs (Intel Xeon).", "HSE06 single point (24 atoms, 18 k-points, spin-polarised): 47 s on 32 vCPUs (Intel Xeon).", "r²SCAN+U+rVV10 single point with independent-particle optics, 2 runs (24 atoms, 75 k-points, spin-polarised): 81 s (1 k-point for the optics, 93 empty bands) and 46 min (165 empty bands, k·p interpolation between the k-points) on 16 vCPUs (Intel Xeon).", "Together these used 14 vCPU-hours."]}}